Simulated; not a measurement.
{"material": "amorphous Al₀.₈Si₀.₂O₁.₆ on InGaAs₂", "family": "amorphous insulators on silicon, germanium and other cubic channels", "design": {"channel": "InGaAs2", "host": "Al", "guest": "Si", "share": 0.2, "nitrogen": 0}, "what": "one cell of amorphous Al₀.₈Si₀.₂O₁.₆", "formula": "Al36O72Si9", "method": "Quenched from the melt with the learned potential PET-MAD, which also gave the vibrations, and relaxed with its cell in r²SCAN (our DFT code). The gap with vibrations is from one snapshot, so its difference from the gap at rest is noisy. A gap is at Γ. It passes over one filled level for every 20 anions, and up to as many empty ones that are spread over fewer than ten atoms. Our DFT code is version 0.2.0, and VASP is version 6.6.1, in our patched build r10. PET-MAD gives forces in two ways, as the gradient of its energy and by a quicker direct prediction, which needn't agree with it. This cell was quenched with the gradient, and the glasses in the method's own check against measurements with the direct forces. The optical permittivity is from r²SCAN in VASP.", "check_against_measurements": {"summary": "This method failed its check, against internal photoemission from one group on 12 channels and photoemission from seven groups on silicon. Between channels, a change in the insulator's conduction edge over the channel's valence edge was 0.68 eV off (root mean square), where 0.5 was allowed and predicting no change gives 0.70. A change of insulator was 0.69 eV off for electrons, against 0.64, and 0.87 for holes, against 0.92. Without silica, both were about twice as far off as predicting no change. Against internal photoemission, the conduction edges of insulators other than silica lay 0.5 eV too low on silicon, on average, and 0.5 eV too high on germanium. Barriers for holes were 0.7 eV too high on average, and Al₂O₃'s and HfO₂'s on silicon 0.9 to 2.3 eV too high. Nine of the alloy channels weren't compared, SiGe among them. The channel's gap, which the barrier for electrons subtracts, is unchecked, as are the density, the permittivity and the bonds.", "properties": {}}, "caveats": ["By our own rule, a cell is partly crystallised if its cations' strongest Bragg peak is over half a perfect crystal's. Glassy ones have 0.15 to 0.4 of it, and some lie between.", "The hybrid's gaps of these glasses can miss those of real films by about 2 eV either way. Silica's is 9.9 eV against a measured 8.9 (Afanas'ev and Stesmans, 2000)."], "quench_ps": 13.8, "partly_crystallised": false, "density_g_cm3": 2.864, "optical_permittivity_zz": 2.6, "gap_ev": {"r2scan": 4.502, "hse06": 5.595, "dielectric_dependent_pbe0": 7.711, "dielectric_dependent_pbe0_with_vibrations": 7.385}, "cations": {"Al": {"anions_around": 4.583, "median_bond_angstrom": 1.809}, "Si": {"anions_around": 4.0, "median_bond_angstrom": 1.627}}, "largest_force_left_ev_angstrom": 0.033, "structure_from_learned_potential": {"lattice_angstrom": [[11.169, 0.0, 0.0], [0.0, 11.169, 0.0], [0.0, 0.0, 11.169]], "sites_fractional": [["O", 0.355, 0.0366, 0.4087], ["Al", 0.9092, 0.4801, 0.0477], ["O", 0.4995, 0.7002, 0.9084], ["O", 0.742, 0.8013, 0.9399], ["Al", 0.6585, 0.6705, 0.9738], ["O", 0.3727, 0.5255, 0.298], ["Al", 0.7718, 0.4188, 0.8615], ["O", 0.7479, 0.0161, 0.4594], ["O", 0.5646, 0.866, 0.0862], ["Al", 0.8099, 0.4568, 0.5436], ["O", 0.2178, 0.7335, 0.261], ["O", 0.4143, 0.8428, 0.7136], ["O", 0.1513, 0.0917, 0.4258], ["O", 0.9613, 0.9806, 0.5615], ["O", 0.4637, 0.7657, 0.2861], ["O", 0.723, 0.5868, 0.5296], ["O", 0.9434, 0.8344, 0.185], ["O", 0.005, 0.443, 0.1601], ["Al", 0.0962, 0.2012, 0.8896], ["Al", 0.9734, 0.4617, 0.3218], ["O", 0.3595, 0.2489, 0.9468], ["O", 0.9733, 0.1818, 0.805], ["O", 0.3342, 0.4584, 0.5585], ["O", 0.8089, 0.9044, 0.6771], ["O", 0.2891, 0.6452, 0.7029], ["Al", 0.0366, 0.6069, 0.5512], ["Si", 0.4295, 0.5908, 0.9783], ["O", 0.1154, 0.7707, 0.6172], ["Al", 0.6574, 0.5818, 0.7003], ["Al", 0.1097, 0.839, 0.1927], ["O", 0.932, 0.034, 0.3128], ["Al", 0.4441, 0.8941, 0.4003], ["O", 0.3828, 0.3229, 0.3903], ["Al", 0.6126, 0.7952, 0.2248], ["Al", 0.6646, 0.9667, 0.9927], ["O", 0.3623, 0.4889, 0.9013], ["O", 0.9157, 0.6416, 0.0553], ["Al", 0.2681, 0.8394, 0.6506], ["O", 0.2318, 0.988, 0.6243], ["Si", 0.8156, 0.0172, 0.5815], ["O", 0.175, 0.9809, 0.1957], ["O", 0.349, 0.9112, 0.9758], ["O", 0.537, 0.2743, 0.6192], ["Al", 0.4508, 0.8495, 0.867], ["O", 0.8931, 0.6092, 0.311], ["Al", 0.6285, 0.4256, 0.118], ["O", 0.6483, 0.7435, 0.7064], ["Al", 0.1043, 0.105, 0.1034], ["O", 0.5788, 0.9347, 0.8535], ["Al", 0.406, 0.3073, 0.551], ["Al", 0.8248, 0.146, 0.8209], ["O", 0.7624, 0.4169, 0.0402], ["O", 0.165, 0.6146, 0.4506], ["O", 0.1348, 0.4146, 0.329], ["O", 0.5627, 0.0906, 0.0441], ["Al", 0.4646, 0.3932, 0.2806], ["Al", 0.5267, 0.7883, 0.6147], ["O", 0.2042, 0.8358, 0.8137], ["O", 0.0812, 0.8459, 0.3781], ["O", 0.9801, 0.7672, 0.8006], ["O", 0.1159, 0.8248, 0.0254], ["O", 0.7231, 0.2703, 0.8282], ["Al", 0.4829, 0.989, 0.1391], ["Si", 0.7255, 0.3176, 0.3477], ["O", 0.7594, 0.4323, 0.691], ["O", 0.3775, 0.1016, 0.1718], ["O", 0.1695, 0.2004, 0.2195], ["Si", 0.3976, 0.5726, 0.6354], ["O", 0.955, 0.4815, 0.4899], ["O", 0.6286, 0.4221, 0.2864], ["Al", 0.6832, 0.2767, 0.66], ["Al", 0.2586, 0.0909, 0.2848], ["Al", 0.1313, 0.3446, 0.1666], ["O", 0.1725, 0.3517, 0.8539], ["O", 0.7328, 0.3278, 0.4947], ["O", 0.2943, 0.2066, 0.5806], ["O", 0.7512, 0.9826, 0.1756], ["O", 0.963, 0.0426, 0.081], ["O", 0.9304, 0.4399, 0.8939], ["Al", 0.9601, 0.8302, 0.6519], ["Al", 0.805, 0.6831, 0.4325], ["Al", 0.3588, 0.6653, 0.2258], ["Si", 0.1903, 0.7539, 0.4092], ["O", 0.548, 0.8937, 0.5101], ["O", 0.9181, 0.7197, 0.54], ["O", 0.6718, 0.1941, 0.3027], ["Si", 0.2079, 0.9112, 0.9383], ["O", 0.4997, 0.3295, 0.1373], ["O", 0.1605, 0.0521, 0.9455], ["O", 0.3029, 0.8167, 0.4731], ["O", 0.0745, 0.2479, 0.0358], ["O", 0.7782, 0.0188, 0.8933], ["O", 0.8549, 0.3569, 0.3067], ["O", 0.5114, 0.5208, 0.7088], ["Al", 0.4488, 0.1993, 0.0629], ["Al", 0.6875, 0.0408, 0.3194], ["Al", 0.714, 0.8665, 0.7994], ["Al", 0.0692, 0.4731, 0.8293], ["O", 0.5519, 0.5378, 0.0407], ["O", 0.3468, 0.6527, 0.0751], ["O", 0.74, 0.7781, 0.325], ["O", 0.4621, 0.6635, 0.5445], ["O", 0.7804, 0.1373, 0.658], ["O", 0.0666, 0.5485, 0.6927], ["O", 0.1123, 0.6075, 0.9038], ["Al", 0.842, 0.7046, 0.1925], ["Al", 0.0069, 0.721, 0.9505], ["O", 0.2495, 0.4075, 0.0857], ["O", 0.6944, 0.6802, 0.1348], ["Al", 0.2648, 0.4626, 0.4052], ["Si", 0.2628, 0.0812, 0.5236], ["Al", 0.1413, 0.6852, 0.7619], ["Al", 0.0318, 0.9921, 0.421], ["Si", 0.2883, 0.3739, 0.9518], ["Si", 0.8955, 0.9783, 0.1859], ["O", 0.708, 0.566, 0.8586], ["O", 0.5498, 0.9649, 0.287]]}, "structure_after_r2scan": {"lattice_angstrom": [[11.106, 0.244, -0.124], [0.244, 11.235, -0.188], [-0.124, -0.188, 11.049]], "sites_fractional": [["O", 0.3502, 0.0397, 0.4129], ["Al", 0.9121, 0.4859, 0.044], ["O", 0.4957, 0.6945, 0.9074], ["O", 0.7456, 0.8025, 0.94], ["Al", 0.6593, 0.677, 0.9741], ["O", 0.3759, 0.5262, 0.2962], ["Al", 0.7763, 0.4197, 0.8599], ["O", 0.736, 0.0143, 0.4544], ["O", 0.5647, 0.8564, 0.082], ["Al", 0.8139, 0.4527, 0.5415], ["O", 0.2181, 0.7346, 0.2667], ["O", 0.4103, 0.8413, 0.7142], ["O", 0.1418, 0.0961, 0.4328], ["O", 0.9538, 0.9785, 0.563], ["O", 0.4629, 0.7648, 0.2856], ["O", 0.7277, 0.5861, 0.5282], ["O", 0.9432, 0.8378, 0.1853], ["O", 0.0056, 0.4449, 0.1591], ["Al", 0.0947, 0.2023, 0.889], ["Al", 0.974, 0.4578, 0.3196], ["O", 0.362, 0.2402, 0.942], ["O", 0.9698, 0.1727, 0.8066], ["O", 0.338, 0.459, 0.5548], ["O", 0.8019, 0.9002, 0.6716], ["O", 0.2958, 0.6356, 0.7161], ["Al", 0.0381, 0.5989, 0.546], ["Si", 0.4297, 0.5867, 0.9765], ["O", 0.1222, 0.7826, 0.621], ["Al", 0.6616, 0.5814, 0.7009], ["Al", 0.1101, 0.8423, 0.1998], ["O", 0.9232, 0.0397, 0.3147], ["Al", 0.4429, 0.8972, 0.3994], ["O", 0.3882, 0.3226, 0.3808], ["Al", 0.6104, 0.7936, 0.2249], ["Al", 0.6658, 0.9614, 0.9975], ["O", 0.3655, 0.4787, 0.9027], ["O", 0.9218, 0.6452, 0.055], ["Al", 0.2633, 0.8582, 0.6546], ["O", 0.2326, 0.0079, 0.6366], ["Si", 0.8054, 0.0121, 0.5786], ["O", 0.1727, 0.9826, 0.1994], ["O", 0.3522, 0.9115, 0.9925], ["O", 0.5411, 0.2713, 0.6101], ["Al", 0.4487, 0.8446, 0.8698], ["O", 0.8953, 0.6079, 0.3121], ["Al", 0.6341, 0.4222, 0.1138], ["O", 0.6467, 0.7411, 0.7069], ["Al", 0.0951, 0.1088, 0.106], ["O", 0.5731, 0.9288, 0.8564], ["Al", 0.4081, 0.307, 0.5428], ["Al", 0.8207, 0.1418, 0.8227], ["O", 0.7693, 0.4178, 0.0366], ["O", 0.1671, 0.6191, 0.4525], ["O", 0.1388, 0.4174, 0.329], ["O", 0.5558, 0.0793, 0.0469], ["Al", 0.4705, 0.3928, 0.2764], ["Al", 0.5216, 0.7837, 0.6129], ["O", 0.2125, 0.8391, 0.8219], ["O", 0.0785, 0.8518, 0.3806], ["O", 0.9853, 0.7737, 0.8018], ["O", 0.1177, 0.827, 0.0305], ["O", 0.7244, 0.2746, 0.8266], ["Al", 0.4645, 0.9772, 0.1232], ["Si", 0.7321, 0.3133, 0.3424], ["O", 0.7642, 0.431, 0.689], ["O", 0.3707, 0.1038, 0.1704], ["O", 0.1583, 0.2022, 0.2264], ["Si", 0.4013, 0.5693, 0.6376], ["O", 0.9582, 0.4747, 0.4888], ["O", 0.6338, 0.4213, 0.2842], ["Al", 0.6865, 0.2783, 0.6562], ["Al", 0.2562, 0.0943, 0.2855], ["Al", 0.1334, 0.3448, 0.1661], ["O", 0.1711, 0.3487, 0.8535], ["O", 0.7401, 0.3238, 0.4913], ["O", 0.2919, 0.219, 0.5758], ["O", 0.7462, 0.98, 0.1679], ["O", 0.9557, 0.0464, 0.0822], ["O", 0.9359, 0.4448, 0.8885], ["Al", 0.961, 0.8316, 0.6521], ["Al", 0.8047, 0.6822, 0.4344], ["Al", 0.359, 0.6641, 0.2255], ["Si", 0.1893, 0.7581, 0.4173], ["O", 0.5468, 0.8873, 0.5123], ["O", 0.9232, 0.7173, 0.54], ["O", 0.6739, 0.1935, 0.2949], ["Si", 0.2075, 0.912, 0.9507], ["O", 0.5071, 0.3269, 0.1311], ["O", 0.1586, 0.0521, 0.9525], ["O", 0.3011, 0.8258, 0.4792], ["O", 0.0704, 0.2499, 0.0359], ["O", 0.7698, 0.0178, 0.8901], ["O", 0.8605, 0.3505, 0.3021], ["O", 0.5204, 0.5165, 0.7074], ["Al", 0.4483, 0.1952, 0.066], ["Al", 0.6765, 0.0408, 0.3117], ["Al", 0.712, 0.8674, 0.798], ["Al", 0.0737, 0.4788, 0.8262], ["O", 0.5527, 0.5367, 0.0441], ["O", 0.3429, 0.6525, 0.0722], ["O", 0.7411, 0.7803, 0.3271], ["O", 0.4577, 0.658, 0.5449], ["O", 0.7749, 0.1336, 0.6581], ["O", 0.0735, 0.5536, 0.6903], ["O", 0.1175, 0.6114, 0.904], ["Al", 0.8463, 0.7077, 0.1949], ["Al", 0.0083, 0.7245, 0.9522], ["O", 0.2531, 0.3991, 0.0871], ["O", 0.6997, 0.6789, 0.1343], ["Al", 0.2701, 0.4663, 0.4011], ["Si", 0.2574, 0.091, 0.5283], ["Al", 0.1502, 0.6886, 0.763], ["Al", 0.0255, 0.9985, 0.4252], ["Si", 0.2917, 0.3678, 0.9501], ["Si", 0.8914, 0.9813, 0.1847], ["O", 0.7119, 0.5686, 0.8605], ["O", 0.5416, 0.9623, 0.2816]]}, "run_times": ["r²SCAN and HSE06 on the channel's crystal in our DFT code (8 atoms): 279 s on 16 vCPUs (AMD EPYC).", "melt and quench of the insulator on the channel with PET-MAD, 10 runs (269 atoms): 1,323 to 1,539 s each on 16 vCPUs (AMD EPYC).", "r²SCAN relaxation of the stack in our DFT code, 10 runs (269 atoms): 243 to 863 s each on 16 vCPUs (AMD EPYC, Intel Xeon).", "melt, quench and vibrations of the glass with PET-MAD, on its energy's gradient, 6 runs (117 atoms): 5,749 to 5,872 s each on 4 vCPUs (AMD EPYC).", "r²SCAN relaxation of the glass in our DFT code, 6 runs (117 atoms): 71 to 146 s each on 16 vCPUs (AMD EPYC).", "levels of the glass in our DFT code, once with HSE06 and twice with dielectric-dependent PBE0, 6 runs (117 atoms): 137 to 496 s each on 16 vCPUs (AMD EPYC, Intel Xeon)."]}